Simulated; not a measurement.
{"formula": "Li4Ge9O20", "space_group": "C2", "property": "phonon spectrum", "method": {"name": "harmonic phonons by finite displacements in r²SCAN", "program": "Our DFT code for the forces and phonopy 4.13 for the interpolation, with our own scripts for the force constants and sums", "known_error": "In our tests of r²SCAN, 11 of 136 crystals with a measured structure had an imaginary mode, and in 7 crystals whose lowest mode was at 20i to 73i cm⁻¹, VASP's lay within 9 cm⁻¹ of it."}, "notes": ["The force constants are from frozen waves at 6 distinct wavevectors, on a superlattice that is at least 14 Å across.", "The LO–TO splitting is from Born charges and ε∞ found by perturbation theory in our DFT code with r²SCAN.", "The optical frequencies at Γ are without the shift of the longitudinal modes.", "The zone's boundary is listed only where a wave doubles the cell.", "The dispersion's lines are in the reciprocal axes of the conventional cell, and run from Γ up to the wave that doubles the primitive cell. A point with * is interpolated, which is least sure for the lowest branches, and can make a real mode imaginary. At ζ = 0 the longitudinal modes have their shift for that direction. Only the lowest and the highest modes are listed, and … stands for the rest.", "A negative frequency is an imaginary one.", "Wavevectors q are in the reciprocal axes of the conventional cell.", "The remaining notes are on the crystal's structure and ground state.", "The gap in r²SCAN is typically 20 to 30% too narrow, by our tests."], "caution": "Some of these results are doubtful; see the notes after them.", "values": {"has_imaginary_modes": true, "most_imaginary_frequency_cm-1": -104, "most_imaginary_at": "Γ", "highest_frequency_cm-1": 943, "optical_frequencies_at_gamma_cm-1": [-104, -29, 73, 82, 98, 101, 119, 119, 126, 134, 138, 145, 150, 157, 165, 166, 174, 186, 191, 192, 204, 207, 215, 223, 224, 227, 232, 242, 245, 247, 250, 251, 258, 271, 272, 277, 282, 286, 286, 292, 296, 305, 317, 322, 334, 343, 349, 353, 362, 376, 382, 404, 406, 410, 430, 431, 462, 468, 468, 488, 489, 499, 507, 507, 534, 536, 557, 557, 562, 570, 591, 596, 600, 605, 611, 631, 693, 698, 708, 713, 730, 741, 770, 774, 790, 803, 809, 816, 830, 834, 852, 853, 893, 896, 920, 928], "highest_longitudinal_frequency_at_gamma_cm-1": 943, "frequencies_at_zone_boundary_cm-1": {"q = (1, 0, 1/2)": [-102, 24, 66, 74, 80, 90, 94, 102, 104, 115, 128, 129, 131, 145, 151, 152, 153, 161, 166, 177, 178, 183, 186, 196, 201, 206, 219, 222, 224, 226, 234, 236, 241, 252, 254, 266, 269, 277, 278, 282, 285, 296, 301, 310, 316, 323, 328, 337, 344, 347, 363, 371, 379, 382, 392, 400, 412, 427, 450, 454, 464, 482, 490, 496, 505, 512, 526, 532, 539, 544, 560, 568, 575, 576, 590, 596, 609, 631, 632, 687, 710, 717, 736, 743, 749, 774, 774, 796, 798, 805, 810, 844, 851, 861, 865, 883, 898, 927, 930], "q = (1/2, 1/2, 0)": [-101, 38, 63, 64, 66, 73, 80, 102, 106, 109, 115, 125, 128, 142, 150, 152, 157, 160, 169, 173, 178, 181, 188, 194, 202, 213, 216, 223, 229, 235, 239, 241, 249, 253, 257, 261, 270, 275, 280, 284, 289, 292, 299, 304, 312, 315, 328, 337, 340, 345, 364, 376, 383, 396, 404, 408, 413, 423, 436, 459, 469, 472, 488, 490, 496, 513, 516, 530, 546, 555, 561, 564, 571, 590, 596, 600, 607, 628, 635, 690, 694, 714, 729, 739, 756, 771, 775, 792, 804, 807, 818, 836, 837, 855, 880, 894, 901, 928, 937], "q = (1/2, 1/2, 1/2)": [-98, 50, 58, 75, 81, 92, 97, 106, 106, 113, 124, 131, 140, 140, 146, 154, 157, 166, 171, 174, 176, 184, 189, 192, 192, 212, 214, 216, 223, 226, 236, 244, 245, 249, 258, 263, 266, 272, 278, 281, 284, 295, 296, 311, 313, 317, 330, 339, 341, 354, 357, 368, 384, 387, 396, 399, 413, 421, 437, 466, 473, 478, 490, 497, 506, 508, 518, 536, 540, 546, 560, 569, 573, 578, 588, 606, 615, 620, 637, 694, 703, 718, 720, 739, 749, 773, 779, 797, 799, 804, 826, 836, 842, 858, 869, 890, 900, 928, 934], "q = (1, 0, 0)": [-98, -23, 43, 64, 78, 80, 90, 102, 105, 107, 118, 120, 136, 146, 146, 152, 161, 164, 170, 177, 179, 182, 192, 197, 205, 210, 210, 214, 216, 225, 236, 244, 254, 254, 260, 264, 271, 272, 280, 284, 287, 290, 296, 300, 309, 325, 328, 335, 345, 355, 362, 380, 380, 389, 395, 400, 423, 429, 440, 454, 469, 480, 485, 500, 504, 510, 512, 520, 543, 554, 559, 562, 571, 586, 588, 608, 611, 619, 635, 686, 692, 728, 738, 739, 752, 773, 773, 803, 807, 815, 825, 832, 849, 850, 854, 883, 904, 922, 937], "q = (0, 0, 1/2)": [-91, 25, 53, 60, 78, 79, 92, 102, 108, 114, 128, 135, 140, 145, 148, 153, 157, 167, 168, 182, 186, 188, 193, 196, 199, 200, 210, 216, 217, 225, 234, 245, 247, 250, 251, 270, 273, 273, 279, 284, 290, 294, 308, 309, 311, 318, 326, 335, 349, 354, 357, 364, 374, 380, 390, 402, 418, 419, 448, 460, 471, 480, 490, 492, 506, 508, 524, 530, 541, 548, 563, 570, 576, 577, 586, 605, 617, 618, 628, 695, 699, 711, 714, 747, 751, 772, 792, 799, 801, 810, 816, 841, 849, 852, 874, 893, 899, 924, 930]}, "dispersion_cm-1": {"(ζ, 0, 0)": {"ζ = 0": [-96, 0, 0, 0, 42, 73, 85, 101, 107, 119, 121, 126, 134, 137, 148, 150, 165, "…", 853, 894, 896, 920, 934], "ζ = 1/2*": [-96, 20, 40, 53, 62, 72, 81, 94, 107, 117, 118, 124, 134, 136, 150, "…", 854, 887, 902, 921, 936], "ζ = 1": [-98, -23, 43, 64, 78, 80, 90, 102, 105, 107, 118, 120, 136, 146, 146, "…", 854, 883, 904, 922, 937]}, "(0, ζ, 0)": {"ζ = 0": [-104, -29, 0, 0, 0, 73, 82, 98, 101, 119, 120, 128, 134, 138, 145, 152, 157, "…", 892, 893, 902, 928, 943], "ζ = 1/2*": [-101, 36, 50, 61, 63, 81, 95, 100, 101, 108, 118, 121, 129, 140, 149, "…", 884, 888, 903, 928, 938], "ζ = 1": [-98, -23, 43, 64, 78, 80, 90, 102, 105, 107, 118, 120, 136, 146, 146, "…", 854, 883, 904, 922, 937]}, "(0, 0, ζ)": {"ζ = 0": [-92, -26, 0, 0, 0, 73, 83, 101, 106, 119, 120, 126, 134, 137, 150, 154, 160, "…", 875, 896, 898, 920, 933], "ζ = 1/4*": [-91, -13, 33, 40, 64, 78, 95, 101, 106, 112, 115, 126, 140, 145, 146, "…", 875, 895, 899, 922, 932], "ζ = 1/2": [-91, 25, 53, 60, 78, 79, 92, 102, 108, 114, 128, 135, 140, 145, 148, "…", 874, 893, 899, 924, 930]}}, "density_of_states": {"bin_width_cm-1": 50, "percent_of_modes": [1, 5, 7, 9, 9, 10, 7, 6, 4, 5, 5, 6, 4, 2, 4, 4, 5, 3, 3], "percent_imaginary": 1.1}, "mean_frequency_cm-1": null, "zero_point_energy_meV_per_atom": null, "vibrational_entropy_J_per_K_mol_atoms": null, "isochoric_heat_capacity_J_per_K_mol_atoms": null}, "structure": {"cell": {"a": 12.392, "b": 7.943, "c": 7.509, "beta": 90.58}, "sites": [["Li", "2a", 0, 0, 0], ["Li", "2a", 0, 0.3835, 0], ["Li", "4c", 0.1944, 0.7973, 0.6237], ["Ge", "2b", 0, 0.4357, 0.5], ["Ge", "4c", 0.0957, 0.0872, 0.3312], ["Ge", "4c", 0.0989, 0.6861, 0.24], ["Ge", "4c", 0.1525, 0.1644, 0.707], ["Ge", "4c", 0.2368, 0.5103, 0.9516], ["O", "4c", 0.0077, 0.1995, 0.7838], ["O", "4c", 0.0144, 0.5761, 0.6797], ["O", "4c", 0.0677, 0.8959, 0.2002], ["O", "4c", 0.1114, 0.9967, 0.5435], ["O", "4c", 0.1127, 0.5862, 0.0327], ["O", "4c", 0.1169, 0.3077, 0.4958], ["O", "4c", 0.1727, 0.9882, 0.8698], ["O", "4c", 0.1968, 0.3129, 0.8795], ["O", "4c", 0.2063, 0.6624, 0.3886], ["O", "4c", 0.221, 0.1379, 0.2282]], "relaxed_in": "r²SCAN", "starting_structure": "a calculated one from the Materials Project"}, "ground_state": {"method": "r²SCAN", "program": "our DFT code", "energy_above_hull_meV_per_atom": 32, "magnetic_order": "none"}, "notes_on_the_results": {"notes": ["There are imaginary modes at 6 of the 6 wavevectors that were calculated. The lowest calculated mode is 104i cm⁻¹ at Γ. It has 81% of its kinetic energy on Li and 13% on O. Li moves furthest. So the crystal would distort at 0 K, unless zero-point motion prevents it. Heat can make such a structure stable, which harmonic phonons can't show.", "The sums over the modes don't count as values, since they need every mode to be real. With every imaginary mode, which is 1.1% of all, taken as a real one of the same size, the sums over the zone give a mean frequency of 412 cm⁻¹, a zero-point energy of 76.6 meV per atom, and at 298 K an entropy of 18.1 and a heat capacity of 17.8 J/(K·mol of atoms). The lowest gap in the spectrum runs from 638 to 685 cm⁻¹."]}, "run_times": {"this_property": ["Our DFT code, r²SCAN single point, 452 runs: from 8 s (33 atoms, 48 k-points) to 60 s (66 atoms, 24 k-points) on 16 vCPUs, summing to 3.1 h.", "Our DFT code, r²SCAN DFPT permittivity and Born charges with their ground state (33 atoms, 3×3×3 k-mesh, further k-points of its own for the field's response): 30 s on 16 vCPUs (Intel Xeon).", "phonopy, phonon spectrum and thermal properties from given force constants (33 atoms): 41 s on 4 vCPUs (Intel Xeon).", "phonopy, phonon density of states from given force constants (33 atoms): 10 s on 4 vCPUs (Intel Xeon).", "phonopy, phonon dispersion from given force constants (33 atoms): 3 s on 4 vCPUs (Intel Xeon).", "Together these used 49 vCPU-hours."]}}